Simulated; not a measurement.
{"formula": "Rb3AuF7", "space_group": "P4/mbm", "property": "relaxed structure and formation energy", "method": {"name": "r²SCAN", "program": "our DFT code", "known_error": "On oxides and halides in our tests, it missed measured formation enthalpies by 0.07 eV per atom and volumes by 1% on average. Its competing phases and elements may have used any of our builds. Put on one zero, their energies agreed within 0.13 meV per atom in nine of ten, but about one magnetic run in fifty ended in another state."}, "notes": ["A learned potential took the relaxation's first steps, and DFT finished it. No distortion of lower symmetry was looked for, except any that an order of spins or orbitals brings, so the crystal may be unstable against one.", "The values with spin–orbit coupling rest on a further run, with no atom moved and the spins started along c. All the others leave it out. In our tests on six compounds, our DFT code and VASP differed by 0.01 eV per atom on average in the coupling's effect on the formation energy.", "The hull is built from a list of measured and predicted phases of these elements, in the same method. Most of those were relaxed by a learned potential and then loosely by DFT, which in a few left the potential's cell as it was.", "In our tests the cohesive energies of 22 transition metals missed by 0.4 eV per atom on average, and a compound carries its elements' errors in proportion.", "A label such as Rb1 counts that element's sites, in the structure's order.", "The formation energy is relative to bcc Rb, fcc Au and F₂ molecules.", "Our list of phases has no other structure of this formula, so none was compared.", "Its gap is called direct or indirect in the zone of the magnetic cell, which is twice as large as the crystal's primitive cell and folds its bands.", "r²SCAN can choose the wrong magnetic order, or give one to a crystal that really has none."], "caution": "Some of these results are doubtful; see the notes after them.", "structure": {"cell": {"a": 8.059, "c": 6.205}, "sites": [["Rb", "2a", 0, 0, 0], ["Rb", "4h", 0.1831, 0.6831, 0.5], ["Au", "2d", 0, 0.5, 0], ["F", "2b", 0, 0, 0.5], ["F", "4g", 0.168, 0.668, 0], ["F", "8k", 0.3783, 0.8783, 0.2424]], "relaxed_in": "r²SCAN", "before_relaxation": {"source": "a calculated one from the Alexandria database", "space_group": "P4/mbm", "cell": {"a": 8.234, "c": 6.351}, "sites": [["Rb", "2a", 0, 0, 0], ["Rb", "4h", 0.1852, 0.6852, 0.5], ["Au", "2d", 0, 0.5, 0], ["F", "2b", 0, 0, 0.5], ["F", "4g", 0.1675, 0.6675, 0], ["F", "8k", 0.3792, 0.8792, 0.2429]]}}, "values": {"formation_energy_eV_per_atom": -2.191, "energy_above_hull_meV_per_atom": 23, "cohesive_energy_eV_per_atom": 3.27, "band_gap_eV": 0.83, "gap_is_direct": true, "least_direct_gap_eV": 0.83, "density_g_per_cm3": 4.83, "volume_Å3_per_atom": 18.32, "magnetic_order": "antiferromagnetic", "kind_of_order_is_decided_in_this_method": true, "net_moment_μB_per_formula_unit": 0.0, "formation_energy_with_spin_orbit_eV_per_atom": -2.208, "band_gap_with_spin_orbit_eV": 0.81, "dimensions_of_bonding": 3, "is_polar": false, "nearest_neighbours_Å": {"Au–F": 1.91, "Rb–F": 2.74}, "neighbours": {"Rb1": "14 F (4 at 3.00, 2 at 3.10 and 8 at 3.54 Å)", "Rb2": "10 F at 2.74 to 3.11 Å", "Au": "6 F (2 at 1.91 and 4 at 2.05 Å) [AuF₆ octahedron, angles 85 to 95°]", "F1": "6 Rb (4 at 2.95 and 2 at 3.10 Å)", "F2": "1 Au at 1.91 Å and 4 Rb (2 at 3.00 and 2 at 3.11 Å)", "F3": "1 Au at 2.05 Å and 5 Rb (1 at 2.74, 2 at 2.97 and 2 at 3.54 Å)"}, "shortest_distances_of_other_pairs_Å": {"Rb–Au": 3.74}, "lowest_mixture_of_other_formulas": [{"formula": "Rb2AuF6", "space_group": "C2/m", "share_of_atoms": 0.818, "formation_energy_eV_per_atom": -2.069, "structure_is_from": "Alexandria"}, {"formula": "RbF", "space_group": "Fm-3m", "share_of_atoms": 0.182, "formation_energy_eV_per_atom": -2.87, "structure_is_from": "the Materials Project"}], "energy_above_that_mixture_meV_per_atom": 23}, "notes_on_the_results": {"notes": ["The relaxed crystal is itself among the listed phases, one from Alexandria.", "Without a U, the gap in r²SCAN of a compound with moments on an open d shell can be several times too narrow."]}, "run_times": {"relaxation_and_ground_state": ["The learned potential PET-MAD, first guess at the structure, which DFT may not use (22 atoms): 27 s on 4 vCPUs (Intel Xeon).", "Our DFT code, r²SCAN single point, 13 runs: from 7 s (22 atoms, 36 k-points, light settings) to 95 s (44 atoms, 75 k-points, spin-polarised) on 4 vCPUs, summing to 7.8 min.", "Our DFT code, r²SCAN relaxation (22 atoms, 48 k-points, spin-polarised, 6 steps): 42 s on 4 vCPUs (Intel Xeon 6975P-C).", "Our DFT code, r²SCAN single point with band energies, 2 runs (44 atoms, spin-polarised): 15 s (18 k-points, bands at 11 k-points) and 44 s (75 k-points, bands at 43 k-points) on 16 vCPUs (AMD EPYC).", "Our DFT code, r²SCAN single point with band energies (44 atoms, 75 k-points, bands at 12 k-points, spin-polarised): 87 s on 4 vCPUs (Intel Xeon 6975P-C).", "Our DFT code, r²SCAN+SOC single point with band energies (44 atoms, 18 k-points, bands at 11 k-points): 51 s on 16 vCPUs (AMD EPYC).", "Together these used 71 vCPU-minutes."]}}